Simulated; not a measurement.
{"formula": "Na4CrIr3S8", "space_group": "R-3m", "property": "relaxed structure and formation energy", "method": {"name": "r²SCAN", "program": "dft", "known_error": "On compounds other than oxides and halides in our tests, it missed measured formation enthalpies by 0.06 eV per atom and volumes by 1.6% on average. Its competing phases and elements may have used any of our builds. Put on one zero, their energies agreed within 0.13 meV per atom in nine of ten, but about one magnetic run in fifty ended in another state."}, "notes": ["A learned potential took the relaxation's first steps, and DFT finished it. No distortion of lower symmetry was looked for, except any that an order of spins or orbitals brings, so the crystal may be unstable against one.", "The values with spin–orbit coupling rest on a further run, with no atom moved and the spins started along c. All the others leave it out.", "The hull is built from a list of measured and predicted phases of these elements, in the same method. Most of those were relaxed by a learned potential and then loosely by DFT, which in a few left the potential's cell as it was.", "In our tests the cohesive energies of 22 transition metals missed by 0.4 eV per atom on average, and a compound carries its elements' errors in proportion.", "A label such as Na1 counts that element's sites, in the structure's order.", "Our list of phases has no other structure of this formula, so none was compared.", "A non-collinear magnetic order, of which none was calculated, may be lower.", "r²SCAN can choose the wrong magnetic order, or give one to a crystal that really has none."], "caution": "Some of these results are doubtful; see the notes after them.", "structure": {"cell": {"a": 7.235, "c": 18.867}, "sites": [["Na", "3a", 0, 0, 0], ["Na", "9e", 0.5, 0, 0], ["Cr", "3b", 0, 0, 0.5], ["Ir", "9d", 0.5, 0, 0.5], ["S", "6c", 0, 0, 0.2287], ["S", "18h", 0.1647, 0.8353, 0.1018]], "relaxed_in": "r²SCAN", "before_relaxation": {"source": "a calculated one from the Alexandria database", "space_group": "R-3m", "cell": {"a": 7.297, "c": 18.936}, "sites": [["Na", "3a", 0, 0, 0], ["Na", "9e", 0.5, 0, 0], ["Cr", "3b", 0, 0, 0.5], ["Ir", "9d", 0.5, 0, 0.5], ["S", "6c", 0, 0, 0.2278], ["S", "18h", 0.165, 0.835, 0.1029]]}}, "values": {"formation_energy_eV_per_atom": -0.938, "energy_above_hull_meV_per_atom": 28, "cohesive_energy_eV_per_atom": 4.24, "band_gap_eV": 1.25, "density_g_per_cm3": 5.69, "volume_Å3_per_atom": 17.82, "magnetic_order": "antiferromagnetic", "kind_of_order_is_decided_in_this_method": true, "net_moment_μB_per_formula_unit": 0.0, "formation_energy_with_spin_orbit_eV_per_atom": -0.94, "band_gap_with_spin_orbit_eV": 1.19, "dimensions_of_bonding": 3, "is_polar": false, "nearest_neighbours_Å": {"Ir–S": 2.39, "Cr–S": 2.44, "Na–S": 2.82}, "neighbours": {"Na1": "6 S at 2.82 Å [NaS₆ octahedron, angles 79 to 101°]", "Na2": "6 S (4 at 2.85 and 2 at 2.87 Å) [NaS₆ octahedron, angles 78 to 102°]", "Cr": "6 S at 2.44 Å [CrS₆ octahedron, angles 83 to 97°]", "Ir": "6 S (2 at 2.39 and 4 at 2.41 Å) [IrS₆ octahedron, angles 82 to 98°]", "S1": "3 Ir at 2.39 Å and 3 Na at 2.87 Å", "S2": "2 Ir at 2.41 Å, 1 Cr at 2.44 Å and 3 Na (1 at 2.82 and 2 at 2.85 Å)"}, "shortest_distances_of_other_pairs_Å": {"Na–Na": 3.62, "Cr–Ir": 3.62, "Ir–Ir": 3.62, "Na–Cr": 3.77, "Na–Ir": 3.77}, "lowest_mixture_of_other_formulas": [{"formula": "NaIrS2", "space_group": "P-3m1", "share_of_atoms": 0.75, "formation_energy_eV_per_atom": -0.864, "structure_is_from": "OQMD"}, {"formula": "NaCrS2", "space_group": "R-3m", "share_of_atoms": 0.25, "formation_energy_eV_per_atom": -1.269, "structure_is_from": "the Materials Project"}], "energy_above_that_mixture_meV_per_atom": 28}, "notes_on_the_results": {"notes": ["Through its 6 S, Na1 shares edges with 6 Na and 6 Ir, and corners with 6 Cr. Through its 6 S, Na2 shares edges with 6 Na, 2 Cr and 4 Ir, and corners with 6 Ir. Through its 6 S, Cr shares edges with 6 Na and 6 Ir, and corners with 6 Na. Through its 6 S, Ir shares edges with 6 Na, 2 Cr and 4 Ir, and corners with 6 Na.", "The formation energy is relative to bcc Na, antiferromagnetic bcc Cr, fcc Ir and orthorhombic S₈.", "Whether the band gap is direct is left open, since the calculated cell, of 32 atoms, is nearly 8 copies of a smaller one, whose bands it folds together.", "Without a U, the gap in r²SCAN of a compound with moments on an open d shell can be several times too narrow."]}, "run_times": {"relaxation_and_ground_state": ["The learned potential PET-OMat, first guess at the structure, which DFT may not use (16 atoms): 12 s on 4 vCPUs (AMD EPYC).", "r²SCAN single point, 6 runs: from 5 s (16 atoms, 50 k-points, light settings) to 30 s (16 atoms, 5×5×5 k-mesh, spin-polarised) on 4 vCPUs (Intel Xeon), summing to 1.7 min.", "r²SCAN single point, 4 runs (spin-polarised): from 13 s (16 atoms, 200 k-points) to 69 s (32 atoms, 100 k-points) on 16 vCPUs (Intel Xeon), summing to 2.2 min.", "r²SCAN relaxation (16 atoms, 50 k-points, spin-polarised, 6 steps): 16 s on 16 vCPUs (Intel Xeon).", "r²SCAN single point with band energies, 3 runs (32 atoms, spin-polarised): from 16 s (12 k-points, bands at 11 k-points) to 2.0 min (100 k-points, bands at 53 k-points) on 16 vCPUs (Intel Xeon), summing to 3.5 min.", "r²SCAN+SOC single point with band energies (32 atoms, 12 k-points, bands at 11 k-points): 81 s on 16 vCPUs (Intel Xeon).", "Together these used 2.1 vCPU-hours."]}}